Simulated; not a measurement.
{"formula": "Sc3Hf2In3", "space_group": "Immm", "property": "relaxed structure and formation energy", "method": {"name": "r²SCAN", "program": "dft", "known_error": "On alloys and other crystals with few anions or none in our tests, it missed measured formation enthalpies by 0.05 eV per atom and volumes by 1.5% on average. Its competing phases and elements may have used any of our builds. Put on one zero, their energies agreed within 0.13 meV per atom in nine of ten, but about one magnetic run in fifty ended in another state."}, "notes": ["A learned potential took the relaxation's first steps, and DFT finished it. No distortion of lower symmetry was looked for, except any that an order of spins or orbitals brings, so the crystal may be unstable against one.", "The values with spin–orbit coupling rest on a further run, with no atom moved and the spins started along c. All the others leave it out.", "The hull is built from a list of measured and predicted phases of these elements, in the same method. Most of those were relaxed by a learned potential and then loosely by DFT, which in a few left the potential's cell as it was.", "In our tests the cohesive energies of 22 transition metals missed by 0.4 eV per atom on average, and a compound carries its elements' errors in proportion.", "The states at the Fermi level are averaged over about 0.1 eV.", "A label such as Sc1 counts that element's sites, in the structure's order.", "The formation energy is relative to hcp Sc (ferromagnetic in r²SCAN, unlike the real metal; the moments lower that metal by about 40 meV per Sc atom), hcp Hf and tetragonal In.", "Our list of phases has no other structure of this formula, so none was compared."], "caution": "Some of these results are doubtful; see the notes after them.", "structure": {"cell": {"a": 3.491, "b": 4.995, "c": 20.549}, "sites": [["Sc", "2a", 0, 0, 0], ["Sc", "4j", 0.5, 0, 0.3742], ["Hf", "4i", 0, 0, 0.2483], ["In", "2c", 0.5, 0.5, 0], ["In", "4j", 0.5, 0, 0.128]], "relaxed_in": "r²SCAN", "before_relaxation": {"source": "a calculated one from the Alexandria database", "space_group": "Immm", "cell": {"a": 3.468, "b": 5.037, "c": 20.662}, "sites": [["Sc", "2a", 0, 0, 0], ["Sc", "4j", 0.5, 0, 0.3736], ["Hf", "4i", 0, 0, 0.248], ["In", "2c", 0.5, 0.5, 0], ["In", "4j", 0.5, 0, 0.1271]]}}, "values": {"formation_energy_eV_per_atom": -0.355, "energy_above_hull_meV_per_atom": 62, "cohesive_energy_eV_per_atom": 4.36, "band_gap_eV": 0.0, "states_at_fermi_level_per_eV_per_atom": 0.62, "unenhanced_sommerfeld_coefficient_mJ_per_K2_per_mol_of_atoms": 1.45, "density_g_per_cm3": 7.75, "volume_Å3_per_atom": 22.39, "magnetic_order": "antiferromagnetic", "kind_of_order_is_decided_in_this_method": true, "net_moment_μB_per_formula_unit": 0.0, "formation_energy_with_spin_orbit_eV_per_atom": -0.359, "band_gap_with_spin_orbit_eV": 0.0, "states_at_fermi_level_with_spin_orbit_per_eV_per_atom": 0.63, "dimensions_of_bonding": 3, "is_polar": false, "nearest_neighbours_Å": {"Hf–In": 3.03, "Sc–In": 3.05}, "neighbours": {"Sc1": "8 In (4 at 3.05 and 4 at 3.16 Å) and 6 Sc (2 at 3.49 and 4 at 3.59 Å)", "Sc2": "6 In (4 at 3.05 and 2 at 3.12 Å), 4 Hf (2 at 3.12 and 2 at 3.55 Å) and 4 Sc (2 at 3.49 and 2 at 3.59 Å)", "Hf": "4 In (2 at 3.03 and 2 at 3.56 Å), 6 Hf (4 at 3.05 and 2 at 3.49 Å) and 4 Sc (2 at 3.12 and 2 at 3.55 Å)", "In1": "8 Sc (4 at 3.05 and 4 at 3.12 Å) and 6 In (2 at 3.49 and 4 at 3.63 Å)", "In2": "4 Hf (2 at 3.03 and 2 at 3.56 Å), 6 Sc (4 at 3.05 and 2 at 3.16 Å) and 4 In (2 at 3.49 and 2 at 3.63 Å)"}, "lowest_mixture_of_other_formulas": [{"formula": "ScIn", "space_group": "P4/mmm", "share_of_atoms": 0.75, "formation_energy_eV_per_atom": -0.556, "structure_is_from": "the Materials Project"}, {"formula": "Hf", "share_of_atoms": 0.25}], "energy_above_that_mixture_meV_per_atom": 62}, "notes_on_the_results": {"notes": ["Only some starts reach its moments, and DFT often gives such a metal moments that the real one lacks, so this one's may not be real."]}, "run_times": {"relaxation_and_ground_state": ["The learned potential PET-MAD, first guess at the structure, which DFT may not use (8 atoms): 10 s on 4 vCPUs (Intel Xeon).", "r²SCAN single point, 10 runs (8 atoms): from 13 s (288 k-points, light settings) to 2.1 min (336 k-points, spin-polarised, light settings) on 4 vCPUs, summing to 6.3 min.", "r²SCAN single point, 10 runs: from 12 s (8 atoms, 800 k-points) to 76 s (16 atoms, 400 k-points, spin-polarised) on 16 vCPUs, summing to 5.6 min.", "r²SCAN relaxation, 2 runs: 13 s (8 atoms, 288 k-points, 5 steps) and 96 s (16 atoms, 400 k-points, spin-polarised, 6 steps) on 16 vCPUs (AMD EPYC).", "r²SCAN single point with band energies (16 atoms, 400 k-points, bands at 236 k-points, spin-polarised): 88 s on 16 vCPUs (AMD EPYC).", "r²SCAN single point with density of states (16 atoms, 64 k-points, 512-point k-mesh for the density of states, spin-polarised): 42 s on 16 vCPUs (AMD EPYC).", "r²SCAN+SOC single point with density of states (16 atoms, 64 k-points, 512-point k-mesh for the density of states): 3.0 min on 16 vCPUs (AMD EPYC).", "Together these used 3.8 vCPU-hours."]}}